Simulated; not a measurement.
{"material": "amorphous SiO₂/largely crystalline HfO₂ with an oxide layer of 75% Ta and 25% Ca", "family": "dipole layers between amorphous silica and largely crystalline hafnia", "design": {"dopant": "Ca", "codopant": "Ta", "share": 75}, "added_cations_1e14_per_cm2": {"Ca": 1.81, "Ta": 5.44}, "method": "Learned potentials made this structure. NEP89 quenched the two films, and PET-MAD relaxed them, and then, with every mass set to 25 u, melted the middle of the stack at 5000 K, held it at 3200 K for 4.5 ps, cooled it to 1400 K in 9 ps and then to 100 K, and relaxed it. r²SCAN at 500 eV (PAW, Γ point, dipole correction) then relaxed it for up to 12 steps, towards 0.12 eV/Å. Atoms tagged 0 stayed where the potentials put them, and those tagged 2 moved as one body. The undoped stacks' and crystalline oxides' values were calculated beforehand in the DFT code, with the same PAW files. A threshold shift is the vacuum step of a blank, which is the same stack with a layer of HfO₂, less this stack's.", "check_against_measurements": "This method missed its check: for six elements, differences between mean shifts were 0.32 V off, where 0.25 was allowed and predicting no change gives 0.44. That supports a large change's direction, and not its size. The other quantities are unchecked. No measured shift was compared for Ca.", "limits": "There is no silicon channel, gate metal or fixed charge, and the layer was put at the interface by hand. The potentials have no explicit long-range electrostatics. PET-MAD's energies favour large dipoles more than r²SCAN's do, so it probably exaggerates differences between layers. The slab's free faces can set its gap. The melt's height is fixed by an assumed volume for each oxide, which the added thickness mostly repeats.", "note": "This is one small glass. Its step scatters from glass to glass by 0.6 to 1.2 V, depending on the layer, so only the mean of many is a prediction. A state's shares are as the DFT code divides it among the atoms, and another division would give other shares.", "zero_of_the_shifts": "The blank only adds HfO₂ to HfO₂, which should shift nothing, yet its vacuum step lies 0.26 ± 0.05 V from that of the stack with no layer, for an unknown cause. So the zero of these shifts is unsure by about that much, and those from the blank were mostly more negative than the measured ones.", "threshold_shift_of_all_cells_V": {"mean": -0.268, "standard_error": 0.07, "cells": 128, "mean_from_the_stack_with_no_layer": -0.003}, "r2SCAN": {"vacuum_step_hafnia_less_silica_eV": -2.088, "slab_gap_eV": 3.044, "highest_filled_state_shares": {"Si": 0.04, "O": 0.95, "Hf": 0.0, "Ta": 0.0, "Ca": 0.01}, "lowest_empty_state_shares": {"Si": 0.01, "O": 0.36, "Hf": 0.07, "Ta": 0.56, "Ca": 0.0}, "threshold_shift_V": 0.067, "largest_force_left_eV_per_angstrom": 0.077, "dopants": {"Ca": {"effective_coordination_number": 4.5, "oxygen_bond_angstrom": 2.285, "share_of_its_oxygens_on_Si": 0.5, "share_of_its_oxygens_on_Hf": 0.6}, "Ta": {"effective_coordination_number": 5.3, "oxygen_bond_angstrom": 1.949, "share_of_its_oxygens_on_Si": 0.28, "share_of_its_oxygens_on_Hf": 0.79}}, "Si_O_Si_bridges": 42, "oxygens_on_one_Si": 12, "O_O_bonds": 0}, "structure_from_the_learned_potentials": {"cell_angstrom": [10.5, 10.5, 30.0], "elements": "Si O Si O Si O Si Si O O O Si O Si O O O Si O O O O Si O Si O O O O Si O O O O O O Si Si Si Si Si O O O O O Si O O O O O O O O O Si O O O Si Si O O O Si O Si O O Si Si O O Hf Hf O O Hf O Hf O O O O Hf Hf O Hf O Hf O O Hf O O O O O Hf O Hf O O O O Hf O O O O Hf O O Hf O O Hf Hf O O Hf O Hf Hf O Hf O O O Hf O O O Hf O O O O O O Hf Hf O O Ta O O Ta Ta O Ca O O O Ta O O O O Ca Ta O O Ta O O O O", "tags": "0101000011111101111111011001100100101110100001111000001000010100110100101212211221211221122211122111212111112212111122111222121212212212221212221111111111111111111111111", "positions_angstrom": [[3.743, 9.258, 7.595], [3.803, 2.027, 11.36], [0.996, 9.025, 6.754], [7.076, 2.057, 14.817], [5.669, 6.847, 7.761], [3.729, 0.395, 7.808], [1.188, 6.043, 6.434], [9.689, 3.949, 6.203], [10.024, 5.157, 14.445], [7.046, 8.318, 20.693], [9.578, 2.62, 13.966], [8.762, 1.083, 9.628], [1.216, 7.267, 10.348], [0.521, 2.878, 10.59], [6.398, 7.084, 9.186], [9.273, 7.76, 17.642], [0.961, 3.122, 12.148], [6.659, 4.558, 12.086], [0.215, 4.453, 10.198], [8.735, 10.162, 10.373], [4.394, 10.018, 18.931], [9.555, 2.128, 10.654], [3.985, 4.706, 6.556], [1.524, 8.952, 14.159], [0.643, 2.326, 13.55], [5.349, 4.508, 5.63], [6.988, 3.467, 7.463], [7.622, 10.021, 12.707], [0.883, 0.757, 13.23], [10.188, 5.199, 8.868], [9.614, 4.097, 7.83], [9.985, 9.058, 12.5], [8.946, 6.193, 9.153], [3.477, 3.138, 6.794], [3.455, 4.459, 10.393], [4.702, 2.614, 8.876], [4.813, 2.388, 12.535], [1.56, 8.246, 15.668], [3.474, 2.938, 10.026], [4.295, 1.884, 7.491], [8.851, 4.043, 14.333], [2.595, 9.152, 6.446], [4.532, 5.652, 7.806], [8.241, 4.316, 5.497], [0.747, 9.041, 8.364], [1.853, 2.422, 9.748], [4.342, 5.096, 13.661], [8.038, 7.783, 11.156], [2.776, 5.55, 13.587], [8.18, 1.117, 6.459], [0.695, 7.567, 6.087], [9.844, 1.242, 8.468], [0.072, 10.287, 6.265], [0.232, 5.026, 5.616], [1.685, 9.607, 11.224], [2.716, 5.594, 6.03], [6.854, 4.629, 6.312], [5.634, 1.477, 6.679], [7.288, 1.22, 8.87], [4.355, 3.442, 13.715], [9.772, 1.103, 6.817], [8.61, 9.211, 11.669], [5.046, 8.304, 7.258], [3.22, 8.6, 8.988], [7.326, 5.219, 10.806], [7.68, 6.615, 10.064], [6.85, 6.189, 6.822], [1.694, 8.632, 9.733], [0.929, 5.877, 8.045], [10.278, 2.436, 6.019], [0.969, 9.693, 12.728], [7.044, 1.832, 7.374], [8.97, 9.942, 15.954], [3.094, 2.992, 22.49], [1.487, 5.052, 15.173], [1.846, 6.484, 24.076], [5.949, 4.738, 24.5], [7.001, 1.068, 20.25], [3.013, 10.13, 20.435], [0.699, 4.734, 24.503], [1.846, 2.986, 24.076], [5.599, 4.759, 17.202], [8.344, 2.985, 22.49], [1.73, 3.343, 18.59], [9.368, 1.174, 20.963], [9.758, 8.234, 22.972], [7.096, 2.986, 24.077], [6.567, 6.457, 19.114], [5.42, 1.315, 19.007], [0.701, 8.234, 24.497], [4.508, 8.238, 22.972], [5.623, 9.988, 22.687], [1.627, 4.737, 20.566], [5.534, 4.7, 19.309], [3.017, 4.863, 16.432], [0.701, 1.236, 24.499], [8.343, 6.489, 22.49], [9.557, 4.801, 20.791], [6.183, 3.007, 11.891], [5.593, 8.237, 19.245], [3.142, 4.739, 24.448], [8.135, 6.347, 20.361], [0.372, 6.482, 22.687], [6.305, 9.69, 15.324], [1.795, 8.538, 20.019], [4.318, 1.272, 20.867], [8.28, 9.976, 20.323], [9.85, 10.129, 18.832], [0.374, 2.986, 22.686], [3.092, 9.985, 22.489], [9.705, 2.922, 19.053], [9.758, 4.734, 22.973], [0.812, 1.338, 16.602], [4.225, 2.986, 19.018], [6.771, 3.004, 16.686], [7.113, 9.535, 18.461], [8.393, 1.24, 24.448], [1.845, 9.984, 24.074], [7.494, 8.651, 16.613], [1.839, 1.148, 20.189], [7.017, 4.617, 20.724], [9.759, 1.237, 22.972], [5.95, 1.236, 24.502], [7.094, 6.487, 24.075], [8.234, 2.845, 20.379], [3.143, 8.236, 24.447], [2.732, 6.476, 20.337], [3.142, 1.238, 24.442], [4.211, 8.136, 20.82], [8.39, 4.737, 24.445], [4.508, 4.737, 22.973], [0.966, 6.504, 18.915], [8.394, 8.237, 24.448], [8.342, 9.988, 22.491], [2.732, 2.936, 20.364], [5.622, 2.987, 22.688], [3.093, 6.487, 22.49], [5.951, 8.239, 24.499], [0.526, 6.962, 15.689], [0.37, 9.985, 22.686], [3.977, 6.416, 18.716], [4.51, 1.236, 22.971], [7.096, 9.986, 24.077], [5.622, 6.488, 22.685], [8.245, 4.294, 15.858], [6.677, 0.434, 14.065], [5.264, 1.71, 17.004], [7.748, 4.508, 13.272], [4.389, 6.296, 16.633], [0.264, 4.466, 19.003], [0.324, 4.7, 16.935], [2.803, 2.509, 16.793], [5.595, 7.764, 17.124], [5.346, 5.46, 12.442], [8.327, 1.819, 17.16], [9.749, 0.659, 17.153], [4.164, 4.872, 20.834], [1.147, 9.004, 17.094], [6.781, 3.067, 18.785], [8.961, 5.478, 18.407], [1.965, 5.6, 11.384], [9.337, 6.018, 16.553], [9.6, 8.106, 20.468], [7.955, 6.946, 15.674], [0.294, 8.316, 18.777], [5.032, 5.863, 14.904], [3.014, 7.552, 15.953], [1.578, 3.081, 14.653], [5.071, 0.945, 13.269]]}, "structure_after_r2SCAN": {"cell_angstrom": [10.5, 10.5, 30.0], "elements": "Si O Si O Si O Si Si O O O Si O Si O O O Si O O O O Si O Si O O O O Si O O O O O O Si Si Si Si Si O O O O O Si O O O O O O O O O Si O O O Si Si O O O Si O Si O O Si Si O O Hf Hf O O Hf O Hf O O O O Hf Hf O Hf O Hf O O Hf O O O O O Hf O Hf O O O O Hf O O O O Hf O O Hf O O Hf Hf O O Hf O Hf Hf O Hf O O O Hf O O O Hf O O O O O O Hf Hf O O Ta O O Ta Ta O Ca O O O Ta O O O O Ca Ta O O Ta O O O O", "tags": "0101000011111101111111011001100100101110100001111000001000010100110100101212211221211221122211122111212111112212111122111222121212212212221212221111111111111111111111111", "positions_angstrom": [[3.743, 9.258, 7.595], [3.73, 1.882, 11.231], [0.996, 9.025, 6.754], [7.124, 1.838, 14.517], [5.669, 6.847, 7.761], [3.729, 0.395, 7.808], [1.188, 6.043, 6.434], [9.689, 3.949, 6.203], [10.124, 4.873, 14.195], [7.173, 7.935, 20.374], [9.656, 2.331, 13.811], [8.753, 1.01, 9.608], [1.193, 7.222, 10.292], [0.497, 2.795, 10.497], [6.398, 7.084, 9.186], [9.371, 7.4, 17.394], [1.01, 2.946, 12.038], [6.715, 4.285, 11.86], [0.176, 4.39, 10.183], [8.768, 10.03, 10.247], [4.505, 9.632, 18.597], [9.529, 2.04, 10.656], [3.985, 4.706, 6.556], [1.62, 8.686, 13.969], [0.727, 2.103, 13.409], [5.349, 4.508, 5.63], [6.988, 3.467, 7.463], [7.667, 9.896, 12.549], [1.001, 0.544, 13.156], [10.188, 5.199, 8.868], [9.614, 4.097, 7.83], [10.034, 8.918, 12.373], [8.946, 6.193, 9.153], [3.477, 3.138, 6.794], [3.386, 4.382, 10.392], [4.702, 2.614, 8.876], [4.826, 2.154, 12.346], [1.646, 7.939, 15.445], [3.414, 2.882, 9.964], [4.295, 1.884, 7.491], [8.939, 3.767, 14.083], [2.595, 9.152, 6.446], [4.532, 5.652, 7.806], [8.241, 4.316, 5.497], [0.747, 9.041, 8.364], [1.811, 2.379, 9.606], [4.421, 4.85, 13.43], [8.028, 7.634, 11.163], [2.868, 5.329, 13.394], [8.18, 1.117, 6.459], [0.695, 7.567, 6.087], [9.844, 1.242, 8.468], [0.072, 10.287, 6.265], [0.232, 5.026, 5.616], [1.742, 9.532, 11.129], [2.716, 5.594, 6.03], [6.854, 4.629, 6.312], [5.634, 1.477, 6.679], [7.288, 1.22, 8.87], [4.433, 3.204, 13.55], [9.772, 1.103, 6.817], [8.661, 9.071, 11.544], [5.046, 8.304, 7.258], [3.22, 8.6, 8.988], [7.338, 5.031, 10.603], [7.652, 6.514, 10.033], [6.85, 6.189, 6.822], [1.699, 8.584, 9.691], [0.929, 5.877, 8.045], [10.278, 2.436, 6.019], [1.03, 9.51, 12.614], [7.044, 1.832, 7.374], [9.098, 9.584, 15.685], [3.218, 2.595, 22.161], [1.605, 4.813, 14.975], [1.97, 6.087, 23.747], [6.073, 4.341, 24.171], [7.114, 0.694, 19.932], [3.142, 9.748, 20.109], [0.823, 4.338, 24.174], [1.97, 2.589, 23.747], [5.704, 4.412, 16.921], [8.468, 2.588, 22.162], [1.84, 2.963, 18.269], [9.486, 0.795, 20.633], [9.881, 7.837, 22.643], [7.22, 2.589, 23.748], [6.651, 6.072, 18.833], [5.542, 0.916, 18.668], [0.825, 7.838, 24.168], [4.632, 7.841, 22.643], [5.747, 9.591, 22.358], [1.736, 4.344, 20.254], [5.646, 4.306, 19.02], [3.139, 4.512, 16.19], [0.825, 0.84, 24.17], [8.467, 6.092, 22.161], [9.679, 4.4, 20.466], [6.198, 2.742, 11.67], [5.714, 7.866, 18.95], [3.266, 4.343, 24.119], [8.242, 5.96, 20.037], [0.496, 6.086, 22.358], [6.35, 9.411, 15.116], [1.911, 8.159, 19.744], [4.446, 0.878, 20.536], [8.39, 9.612, 20.008], [9.945, 9.762, 18.538], [0.498, 2.59, 22.357], [3.216, 9.588, 22.16], [9.814, 2.533, 18.702], [9.882, 4.337, 22.644], [0.91, 0.994, 16.297], [4.341, 2.588, 18.689], [6.87, 2.692, 16.399], [7.212, 9.198, 18.16], [8.517, 0.843, 24.119], [1.968, 9.588, 23.744], [7.576, 8.343, 16.301], [1.962, 0.759, 19.865], [7.142, 4.231, 20.416], [9.882, 0.84, 22.644], [6.074, 0.839, 24.173], [7.218, 6.09, 23.746], [8.36, 2.461, 20.05], [3.267, 7.839, 24.118], [2.825, 6.092, 20.034], [3.266, 0.841, 24.112], [4.329, 7.754, 20.505], [8.514, 4.34, 24.116], [4.632, 4.341, 22.644], [1.058, 6.141, 18.647], [8.517, 7.84, 24.119], [8.466, 9.591, 22.162], [2.851, 2.549, 20.032], [5.746, 2.59, 22.359], [3.217, 6.09, 22.161], [6.075, 7.842, 24.17], [0.577, 6.688, 15.429], [0.494, 9.588, 22.358], [4.065, 6.039, 18.428], [4.634, 0.839, 22.642], [7.22, 9.59, 23.748], [5.746, 6.092, 22.356], [8.331, 4.005, 15.603], [6.642, 0.202, 13.87], [5.384, 1.356, 16.672], [7.849, 4.208, 13.003], [4.489, 5.948, 16.384], [0.372, 4.089, 18.693], [0.426, 4.411, 16.677], [2.922, 2.16, 16.458], [5.706, 7.413, 16.856], [5.422, 5.201, 12.22], [8.41, 1.452, 16.832], [9.859, 0.324, 16.87], [4.267, 4.472, 20.517], [1.269, 8.688, 16.871], [6.894, 2.686, 18.484], [9.041, 5.11, 18.128], [1.895, 5.542, 11.333], [9.412, 5.714, 16.275], [9.726, 7.744, 20.194], [8.055, 6.645, 15.371], [0.398, 7.96, 18.523], [5.149, 5.598, 14.66], [3.065, 7.167, 15.702], [1.68, 2.849, 14.489], [5.035, 0.693, 13.059]]}, "run_times": ["melt and quench of 2 cells with the learned potential PET-MAD, 64 runs (169 atoms): 2,121 to 4,996 s each on 4 vCPUs (AMD EPYC, Intel Xeon).", "r²SCAN relaxation, 128 runs (169 atoms): 104 to 1,045 s each on 16 vCPUs (AMD EPYC, Intel Xeon).", "HSE06 single point, 4 runs (169 atoms): 406 to 755 s each on 16 vCPUs (AMD EPYC)."]}